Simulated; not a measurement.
{"formula": "Ta4Ir5Zn", "space_group": "P4/mmm", "property": "orbital make-up of the electronic states", "method": {"name": "r²SCAN, with Löwdin's projections of the states", "program": "our DFT code", "known_error": "In our tests on 61 crystals, our DFT code and VASP agreed within 0.05 eV on a centre and 1 point on a share nine times in ten, but another choice of orbitals often changes a share by 10 to 60% of itself, and typically moves a centre by 0.1 eV, or by 0.3 for an early metal's d and 0.7 for a metal's p."}, "notes": ["Our DFT code projects the states on free atoms' orbitals, made orthogonal by Löwdin's method, and our own script averages over energy, so counts and shares are approximate.", "A shell's centre is the mean energy of the middle 80% of its filled states, over all its element's atoms, and its marks are the means around their 10% and 90% points. Its count includes its share of the bonds, so a formally empty shell has one too.", "In our tests against measurement (in arXiv:1505.05245 and arXiv:2007.11150), r²SCAN put the d states of Zn and Cd 1.6 to 3.2 eV too high.", "Energies are from the Fermi level, and states are counted down to −12 eV, or −17 for Ta 5d and Zn 3d. A shell may have gaps between its marks, so its centre is a mean and needn't be a level. Weight in a distant band can pull a mark far out, and the centre too.", "Densities of states are of both spins, and are converged to about 5%, except beside narrow peaks and in dips. Those at the Fermi level are averaged over about 0.1 eV, so beside a steep edge they take in its tail.", "The rest of the states lies in shells that aren't named, such as most elements' outer s, or in no orbital, as between the atoms. Most metals' empty p shells aren't projected on, so their neighbours' counts and shares take in part of that weight.", "These states are calculated without spin–orbit coupling, which would split Ir 5d and Ta 5d."], "structure": {"cell": {"a": 2.894, "c": 18.404}, "sites": [["Ta", "2g", 0, 0, 0.1034], ["Ta", "2g", 0, 0, 0.3113], ["Ir", "1c", 0.5, 0.5, 0], ["Ir", "2h", 0.5, 0.5, 0.2071], ["Ir", "2h", 0.5, 0.5, 0.4088], ["Zn", "1b", 0, 0, 0.5]], "relaxed_in": "r²SCAN", "starting_structure": "a calculated one from the Alexandria database"}, "values": {"filled_shells": {"Ta 5d": {"electrons_per_atom": 3.9, "centre_eV": -3.07, "lower_mark_eV": -5.8, "upper_mark_eV": -0.4}, "Ir 5d": {"electrons_per_atom": 8.0, "centre_eV": -3.32, "lower_mark_eV": -5.6, "upper_mark_eV": -1.2}, "Zn 3d": {"electrons_per_atom": 10.0, "centre_eV": -7.14, "lower_mark_eV": -7.6, "upper_mark_eV": -5.8}}, "states_at_the_fermi_level_per_eV_per_atom": 0.73, "mean_states_per_eV_per_atom_in_ranges_from_the_fermi_level": {"−1.5 to 0 eV": 0.76, "−0.3 to 0 eV": 0.71, "0 to 0.3 eV": 0.66, "0 to 1.5 eV": 0.47}, "shares_at_the_fermi_level_percent": {"Ta 5d": 56, "Ir 5d": 31, "the rest": 13}, "states_at_the_fermi_level_per_eV_per_atom_of_its_element": {"Ta 5d": 1.02, "Ir 5d": 0.45, "Zn 3d": 0.017}}, "ground_state": {"method": "r²SCAN", "program": "our DFT code", "energy_above_hull_meV_per_atom": 54, "magnetic_order": "none"}, "notes_on_the_results": {"notes": ["Within 1.5 eV of the Fermi level the density of states, per eV and atom and averaged over about 0.1 eV, is highest (0.84) at −0.80 eV. Within 1.5 eV of the Fermi level it is lowest (0.33) at +1.00 eV."]}, "run_times": {"this_property": ["Our DFT code, r²SCAN single point with density of states (10 atoms, 432 k-points, 2,116-point k-mesh for the density of states): 35 s on 16 vCPUs (AMD EPYC)."]}}